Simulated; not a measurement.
{"formula": "Rb2SnSb2Se6", "space_group": "P-3", "property": "Mössbauer parameters", "of": {"nucleus": "119Sn"}, "method": {"name": "r²SCAN+rVV10", "program": "dft", "known_error": "In our tests its isomer shifts missed 27 measured ones by 0.12 mm/s on average, and its splittings were typically a quarter off, and too large for tin(II)."}, "notes": ["The parameters are for atoms at rest. Velocities are for the γ ray of 23.87 keV. The splitting has the sign of eQVzz, for the excited level's tabulated quadrupole moment Q of −132 mb (Stone, IAEA, INDC(NDS)-0833, 2021).", "The isomer shift is against CaSnO₃ or SnO₂, from the density at the nucleus by a straight line that is fitted to the measured shifts of 27 sites. How well it ranks similar crystals hasn't been tested.", "Spin–orbit coupling is left out, which can move the gradients at and beside Sn and Sb. In our tests it moved some heavy elements' by next to nothing, and Bi's in Bi₂Se₃ by over half.", "The remaining notes are on the crystal's structure and ground state.", "Without spin–orbit coupling, a narrow gap in r²SCAN+rVV10 of a compound of Sb, Te, Hg or Tl can be too wide as well as too narrow."], "values": {"sites": {"Sn": {"isomer_shift_mm_per_s": 1.42, "quadrupole_splitting_mm_per_s": 0.1, "Vzz_1e21_V_per_m2": -1.24, "asymmetry": 0, "Vzz_axis": "along c"}}}, "structure": {"cell": {"a": 7.225, "c": 7.766}, "sites": [["Rb", "2d", "1/3", "2/3", 0.4249], ["Sn", "1a", 0, 0, 0], ["Sb", "2d", "1/3", "2/3", 0.9596], ["Se", "6g", 0.0913, 0.3275, 0.7817]], "relaxed_in": "r²SCAN+rVV10", "starting_structure": "a calculated one, made by putting other elements into a structure from the Materials Project or the Crystallography Open Database and relaxing it with the learned potential PET-OMat"}, "ground_state": {"method": "r²SCAN+rVV10", "program": "dft", "energy_above_hull_meV_per_atom": 6, "magnetic_order": "none"}, "notes_on_the_results": {"notes": ["By Löwdin's projections, Sn's valence shell holds 1.26 s and 2.03 p electrons, of which the p orbital along the axis of Vzz holds 0.68 electrons, and the two across it 0.68 each on average. These counts move charge from anions to cations, so they compare only between sites with like neighbours, and to about 0.03 electron. In our tests an imbalance of under 0.2 electron followed the gradient poorly. In a few test crystals an s electron was worth about +3.6 mm/s of shift, and a p electron −0.4."]}, "run_times": {"this_property": ["r²SCAN+rVV10 single point with electric field gradients (11 atoms, 5×5×5 k-mesh): 56 s on 4 vCPUs (Intel Xeon).", "r²SCAN+rVV10 single point (11 atoms, 5×5×5 k-mesh): 47 s on 4 vCPUs (Intel Xeon).", "Together these used 6.9 vCPU-minutes."]}}